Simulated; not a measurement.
{"formula": "Yb(SeO3)Cl", "space_group": "Pnma", "property": "refractive index and optical absorption", "method": {"name": "r²SCAN by independent particles, moved to HSE06's gap, without excitons, local fields, phonons or spin–orbit coupling", "program": "dft", "known_error": "We have no test on compounds of ytterbium, and in our tests on 54 other crystals with direct gaps over 1.2 eV, it missed the refractive index measured below the gap by 3% on average."}, "notes": ["Spin–orbit coupling, which is left out, splits a partly filled f shell, and may change the gap and this spectrum markedly.", "The onsets share the error of HSE06's gap. We have no test on such magnets, and in our tests on 44 magnetic insulators of 3d metals HSE06 missed the measured gap by 0.7 eV on average.", "The remaining notes are on the crystal's structure and ground state.", "r²SCAN binds trivalent Yb too weakly, by about 0.6 eV for each Yb atom beyond its usual error, and divalent YbCl₂ by 0.4, in our tests against measurement. It also puts Yb's filled 4f levels too high, which narrows the gap of a compound of divalent Yb or closes it.", "Beside the open 4f shell of trivalent Ce, Eu or Yb, the gap in r²SCAN usually opens at the 4f levels, and was 4 to 8 times too narrow in our tests on five oxides.", "r²SCAN can choose the wrong magnetic order, or give one to a crystal that really has none."], "caution": "Some of these results are doubtful; see the notes after them.", "values": {"refractive_index_at_long_wavelengths": 1.74, "electronic_permittivity": 3.03, "refractive_index_at_589_nm": 1.76, "refractive_index_at_589_nm_by_polarisation": {"along a": 1.73, "along b": 1.75, "along c": 1.81}, "birefringence_at_long_wavelengths": 0.08, "birefringence_at_589_nm": 0.084, "abbe_number": 41, "onset_of_direct_absorption_at_1_per_μm_eV": 4.1, "onset_above_band_gap_eV": 0.02, "onset_of_direct_absorption_at_10_per_μm_eV": 4.2, "direct_absorption_at_589_nm_per_μm": 0, "efficiency_of_an_ideal_solar_cell_0.5_μm_thick_by_direct_absorption_percent": 0.0}, "structure": {"cell": {"a": 7.223, "b": 6.862, "c": 8.682}, "sites": [["Yb", "4c", 0.1023, 0.25, 0.0402], ["Se", "4c", 0.2118, 0.25, 0.6355], ["Cl", "4c", 0.4359, 0.25, 0.1849], ["O", "4c", 0.2537, 0.25, 0.8251], ["O", "8d", 0.1386, 0.5723, 0.0707]], "relaxed_in": "r²SCAN", "starting_structure": "a calculated one from the Materials Project"}, "ground_state": {"method": "r²SCAN", "program": "dft", "energy_above_hull_meV_per_atom": 0, "magnetic_order": "antiferromagnetic", "kind_of_order_is_decided_in_this_method": false}, "notes_on_the_results": {"notes": ["The shift to HSE06's gap, of 3.34 eV, is probably set by d or f levels. It would then be false for the other transitions, and this spectrum far from the real one.", "Every transition is moved up by 3.34 eV, which makes the least direct gap 4.10 eV, as in HSE06. That is also its band gap, to within 0.02 eV.", "The transition across r²SCAN's least direct gap is forbidden or nearly so: its Kane energy 2|p|²/m is under 0.01 eV. No transition at that point up to 3.0 eV higher has a mean Kane energy of 1 eV. But absorption is strong just above that gap, so the transition across the least direct gap doesn't describe the edge.", "The polarisations' onsets lie close together: their spread, from where one reaches 1 per μm to where all do, is 0.03 eV.", "Up to 11 eV, the mean ε₂, smoothed by 0.1 eV, has peaks of 0.97 at 4.4 eV, 0.30 at 6.4 eV, 3.8 at 9.7 eV and 3.3 at 10.4 eV.", "The shift exceeds the gap that it corrects, so the strength of the absorption near the edge is uncertain. Where that absorption is strong, the index is uncertain too, even at long wavelengths. In a magnet one shift for all transitions is crude, and those within an ion's own shell, which colour many such crystals, are missing. Its magnetic order, with its orbitals, has less symmetry than the given structure, and so adds to any difference between polarisations. Domains, or warmth, would average that part out. r²SCAN misplaces the f levels of Yb, so the transitions from or to them are unreliable.", "The order of its spins splits polarisations that the given structure makes alike, so the spread of the onsets is unsure, and the birefringence may owe something to that order.", "The remaining notes are on the crystal's structure and ground state.", "The crystal's relaxation moved far from the starting structure.", "The magnetic order is undecided, since the states that were compared may fill their orbitals differently.", "In its magnetic order, a distortion strains the crystal by up to 0.7% and shifts atoms by up to 0.04 Å, which is averaged out in the structure that is given."]}, "run_times": {"this_property": ["HSE06 single point with band energies (48 atoms, 8 k-points, bands at 5 k-points, spin-polarised): 35 min on 32 vCPUs (AMD EPYC).", "r²SCAN single point with independent-particle optics, with its SCF unconverged, 2 runs (48 atoms, 64 k-points, spin-polarised): 19 min (1 k-point for the optics, 105 empty bands) and 20 min (210 empty bands) on 16 vCPUs (AMD EPYC).", "r²SCAN single point with independent-particle optics, 2 runs (48 atoms, 64 k-points, spin-polarised): 13 min (1 k-point for the optics, 105 empty bands) and 2.1 h (210 empty bands, k·p interpolation between the k-points) on 32 vCPUs.", "Together these used 103 vCPU-hours."]}}